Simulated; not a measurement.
{"material": "amorphous SiO₂/largely crystalline HfO₂ with an oxide layer of 75% Th and 25% Al", "family": "dipole layers between amorphous silica and largely crystalline hafnia", "design": {"dopant": "Th", "codopant": "Al", "share": 25}, "added_cations_1e14_per_cm2": {"Al": 1.81, "Th": 5.44}, "method": "Learned potentials made this structure. NEP89 quenched the two films, and PET-MAD relaxed them, and then, with every mass set to 25 u, melted the middle of the stack at 5000 K, held it at 3200 K for 4.5 ps, cooled it to 1400 K in 9 ps and then to 100 K, and relaxed it. r²SCAN at 500 eV (PAW, Γ point, dipole correction) then relaxed it for up to 12 steps, towards 0.12 eV/Å. Atoms tagged 0 stayed where the potentials put them, and those tagged 2 moved as one body. The undoped stacks' and crystalline oxides' values were calculated beforehand in the DFT code, with the same PAW files. A threshold shift is the vacuum step of a blank, which is the same stack with a layer of HfO₂, less this stack's.", "check_against_measurements": "This method missed its check: for six elements, differences between mean shifts were 0.32 V off, where 0.25 was allowed and predicting no change gives 0.44. That supports a large change's direction, and not its size. The other quantities are unchecked. Measured with Al alone, in other stacks: +40 mV for each 10¹⁴/cm² (Suarez-Segovia et al., IEEE Electron Device Letters), and +0.12 V for 0.56 nm of its oxide (Zheng et al., IEEE Transactions on Electron Devices, 2022). No measured shift was compared for Th.", "limits": "There is no silicon channel, gate metal or fixed charge, and the layer was put at the interface by hand. The potentials have no explicit long-range electrostatics. PET-MAD's energies favour large dipoles more than r²SCAN's do, so it probably exaggerates differences between layers. The slab's free faces can set its gap. The melt's height is fixed by an assumed volume for each oxide, which the added thickness mostly repeats.", "note": "This is one small glass. Its step scatters from glass to glass by 0.6 to 1.2 V, depending on the layer, so only the mean of many is a prediction. A state's shares are as the DFT code divides it among the atoms, and another division would give other shares.", "zero_of_the_shifts": "The blank only adds HfO₂ to HfO₂, which should shift nothing, yet its vacuum step lies 0.26 ± 0.05 V from that of the stack with no layer, for an unknown cause. So the zero of these shifts is unsure by about that much, and those from the blank were mostly more negative than the measured ones. This layer's mean shift is negative from the blank and positive from the stack with no layer, so the calculation doesn't show which way it moves a threshold.", "threshold_shift_of_all_cells_V": {"mean": -0.252, "standard_error": 0.064, "cells": 127, "mean_from_the_stack_with_no_layer": 0.019}, "r2SCAN": {"vacuum_step_hafnia_less_silica_eV": -1.429, "slab_gap_eV": 3.879, "highest_filled_state_shares": {"O": 0.94, "Si": 0.01, "Hf": 0.02, "Al": 0.01, "Th": 0.02}, "lowest_empty_state_shares": {"O": 0.39, "Si": 0.0, "Hf": 0.61, "Al": 0.0, "Th": 0.0}, "threshold_shift_V": 0.46, "largest_force_left_eV_per_angstrom": 0.105, "dopants": {"Al": {"effective_coordination_number": 4.25, "oxygen_bond_angstrom": 1.804, "share_of_its_oxygens_on_Si": 0.25, "share_of_its_oxygens_on_Hf": 0.5}, "Th": {"effective_coordination_number": 5.89, "oxygen_bond_angstrom": 2.367, "share_of_its_oxygens_on_Si": 0.37, "share_of_its_oxygens_on_Hf": 0.52}}, "Si_O_Si_bridges": 44, "oxygens_on_one_Si": 9, "O_O_bonds": 0}, "structure_from_the_learned_potentials": {"cell_angstrom": [10.5, 10.5, 30.0], "elements": "O O O Si O O Si O O Si Si Si O O Si Si O Si O Si O Si Si Si O O Si O Si O O O Si Si O O Si O O Si O O Si O O O O O O O O O O Si O Si Si O O Si O O O O O O O O Si O O O O Hf Hf O O O O O O O O Hf Hf O O Hf O O O Hf O O O O Hf Hf O O O O Hf O Hf O O O Hf O Hf Hf O O O O O Hf Hf Hf O O O Hf Hf O O Hf O Hf O O O Hf O Hf O O O O Hf O Hf O O O Al O Th Th O O O Th O O O Th Al O O O O O O Th Th", "tags": "01101111001111000100001000001101110101111011110100001100111001111000101021211221222121121211111111222211122221221211122112212211122222112112221111111111111111111111111", "positions_angstrom": [[9.99, 1.163, 5.651], [5.164, 1.752, 14.83], [0.862, 6.442, 13.635], [6.334, 0.602, 7.441], [10.176, 8.306, 9.615], [4.919, 0.132, 17.26], [0.464, 1.436, 11.616], [9.933, 8.12, 12.201], [8.33, 4.993, 8.144], [7.31, 4.896, 9.408], [1.256, 2.696, 8.995], [4.537, 8.852, 10.136], [8.202, 9.487, 10.982], [0.703, 2.739, 10.521], [10.016, 8.405, 8.032], [2.273, 7.023, 7.261], [2.165, 5.665, 6.363], [8.06, 5.327, 12.124], [5.89, 4.426, 8.727], [10.462, 2.546, 6.44], [2.137, 4.033, 8.432], [7.879, 7.685, 6.218], [3.659, 3.707, 11.983], [8.198, 4.75, 6.527], [9.816, 9.944, 7.531], [5.176, 10.099, 6.889], [4.969, 8.501, 7.111], [7.59, 0.715, 6.423], [7.962, 2.569, 11.243], [7.289, 5.834, 10.72], [8.616, 7.689, 7.655], [6.896, 1.329, 11.116], [5.692, 0.632, 15.853], [9.773, 9.138, 10.93], [2.608, 6.528, 8.786], [7.93, 3.432, 9.909], [9.007, 10.452, 6.206], [7.699, 3.74, 12.384], [3.316, 5.04, 11.08], [6.962, 10.358, 10.435], [0.218, 3.615, 14.753], [3.49, 7.952, 6.667], [0.215, 6.653, 12.2], [8.916, 8.152, 15.474], [0.056, 10.497, 10.935], [0.55, 1.534, 13.334], [8.546, 9.016, 5.454], [2.065, 2.172, 15.585], [6.987, 0.029, 8.806], [0.841, 7.789, 7.31], [8.214, 6.169, 5.684], [1.482, 3.083, 6.08], [3.723, 7.672, 10.87], [1.419, 2.618, 14.172], [6.249, 7.796, 6.373], [5.566, 3.624, 7.328], [2.765, 6.417, 10.406], [2.096, 0.947, 11.628], [2.377, 1.525, 8.984], [2.477, 4.132, 6.848], [10.492, 2.224, 8.023], [7.447, 9.432, 17.72], [5.834, 9.31, 11.019], [3.826, 10.288, 9.988], [7.74, 6.241, 13.409], [5.664, 2.043, 7.641], [4.088, 3.887, 6.7], [4.992, 8.235, 8.7], [3.088, 1.17, 10.405], [6.736, 4.058, 6.28], [1.314, 6.67, 11.038], [9.41, 3.754, 6.097], [3.608, 0.531, 22.532], [1.261, 9.341, 19.229], [2.196, 5.788, 23.017], [8.185, 3.93, 19.327], [2.572, 5.726, 20.77], [8.817, 2.289, 24.497], [8.819, 9.285, 24.498], [5.044, 8.444, 19.204], [1.081, 0.538, 22.732], [6.332, 4.039, 22.732], [0.759, 9.289, 24.544], [7.144, 2.744, 17.944], [10.113, 0.537, 24.124], [10.426, 6.155, 20.138], [4.975, 0.686, 19.974], [2.197, 9.288, 23.017], [0.452, 3.997, 18.886], [8.818, 5.789, 24.499], [9.964, 0.6, 16.034], [9.667, 4.205, 20.481], [7.112, 1.29, 16.399], [2.341, 7.588, 18.753], [7.917, 5.859, 20.982], [8.963, 3.028, 16.891], [6.639, 5.516, 19.334], [3.877, 1.474, 18.643], [8.86, 7.532, 22.54], [3.567, 9.286, 24.49], [8.861, 0.533, 22.541], [0.758, 2.289, 24.545], [1.069, 5.901, 18.376], [10.259, 9.249, 20.647], [4.061, 4.273, 20.577], [6.333, 0.54, 22.732], [3.607, 4.035, 22.534], [1.079, 4.038, 22.729], [4.86, 7.538, 24.119], [7.613, 1.221, 19.371], [7.448, 9.289, 23.024], [2.195, 2.289, 23.016], [4.927, 2.837, 17.523], [6.006, 2.288, 24.545], [2.561, 4.802, 17.431], [4.839, 5.964, 18.124], [10.044, 2.252, 20.791], [4.86, 0.537, 24.117], [10.113, 4.037, 24.123], [9.248, 9.426, 16.988], [3.124, 7.316, 15.773], [1.082, 7.537, 22.731], [6.334, 7.539, 22.734], [3.663, 7.471, 20.365], [4.86, 4.037, 24.118], [6.007, 5.787, 24.546], [6.841, 4.703, 17.378], [6.363, 9.963, 19.312], [7.156, 3.806, 14.912], [7.447, 2.289, 23.024], [3.565, 2.286, 24.487], [3.567, 5.789, 24.489], [0.76, 5.787, 24.543], [10.112, 7.537, 24.123], [10.348, 8.195, 18.216], [8.994, 7.552, 20.265], [3.609, 7.534, 22.532], [2.956, 2.819, 19.833], [7.909, 6.963, 18.679], [8.858, 4.036, 22.541], [7.448, 5.789, 23.026], [6.007, 9.29, 24.545], [9.221, 0.532, 20.412], [6.514, 7.047, 15.66], [0.162, 5.852, 16.635], [4.342, 4.578, 15.438], [5.414, 3.489, 14.507], [3.925, 2.484, 10.925], [2.088, 5.496, 15.159], [8.231, 5.596, 15.91], [2.474, 9.107, 20.852], [5.162, 6.048, 20.71], [9.291, 1.916, 11.852], [7.411, 8.559, 13.892], [9.645, 5.487, 11.826], [8.046, 0.078, 13.869], [7.632, 9.321, 20.774], [0.559, 2.178, 17.381], [4.364, 4.518, 17.186], [2.185, 0.42, 18.294], [4.952, 3.917, 12.878], [5.746, 3.648, 19.747], [5.774, 9.632, 15.149], [10.158, 0.303, 18.606], [2.408, 3.501, 13.154], [8.726, 2.017, 14.594], [4.871, 7.996, 16.813]]}, "structure_after_r2SCAN": {"cell_angstrom": [10.5, 10.5, 30.0], "elements": "O O O Si O O Si O O Si Si Si O O Si Si O Si O Si O Si Si Si O O Si O Si O O O Si Si O O Si O O Si O O Si O O O O O O O O O O Si O Si Si O O Si O O O O O O O O Si O O O O Hf Hf O O O O O O O O Hf Hf O O Hf O O O Hf O O O O Hf Hf O O O O Hf O Hf O O O Hf O Hf Hf O O O O O Hf Hf Hf O O O Hf Hf O O Hf O Hf O O O Hf O Hf O O O O Hf O Hf O O O Al O Th Th O O O Th O O O Th Al O O O O O O Th Th", "tags": "01101111001111000100001000001101110101111011110100001100111001111000101021211221222121121211111111222211122221221211122112212211122222112112221111111111111111111111111", "positions_angstrom": [[9.99, 1.163, 5.651], [5.327, 2.019, 14.649], [0.786, 6.461, 13.61], [6.334, 0.602, 7.441], [10.168, 8.328, 9.612], [5.124, 0.388, 17.125], [0.56, 1.481, 11.566], [9.949, 8.185, 12.175], [8.33, 4.993, 8.144], [7.31, 4.896, 9.408], [1.277, 2.697, 8.969], [4.589, 8.896, 10.127], [8.268, 9.606, 10.996], [0.766, 2.781, 10.497], [10.016, 8.405, 8.032], [2.273, 7.023, 7.261], [2.165, 5.665, 6.363], [8.113, 5.396, 12.08], [5.89, 4.426, 8.727], [10.462, 2.546, 6.44], [2.137, 4.033, 8.432], [7.879, 7.685, 6.218], [3.815, 3.786, 11.861], [8.198, 4.75, 6.527], [9.816, 9.944, 7.531], [5.176, 10.099, 6.889], [4.969, 8.501, 7.111], [7.59, 0.715, 6.423], [8.02, 2.586, 11.21], [7.279, 5.847, 10.702], [8.616, 7.689, 7.655], [6.906, 1.373, 11.124], [5.835, 0.904, 15.687], [9.827, 9.203, 10.909], [2.608, 6.528, 8.786], [7.932, 3.43, 9.877], [9.007, 10.452, 6.206], [7.842, 3.781, 12.351], [3.386, 5.113, 11.002], [6.99, 10.41, 10.431], [0.521, 3.7, 14.762], [3.49, 7.952, 6.667], [0.221, 6.713, 12.156], [9.136, 8.28, 15.269], [0.185, 10.513, 10.908], [0.654, 1.707, 13.236], [8.546, 9.016, 5.454], [2.352, 2.182, 15.421], [6.987, 0.029, 8.806], [0.841, 7.789, 7.31], [8.214, 6.169, 5.684], [1.482, 3.083, 6.08], [3.75, 7.747, 10.873], [1.65, 2.686, 14.07], [6.249, 7.796, 6.373], [5.566, 3.624, 7.328], [2.801, 6.489, 10.392], [2.204, 1.0, 11.586], [2.396, 1.522, 8.946], [2.477, 4.132, 6.848], [10.492, 2.224, 8.023], [7.84, 9.734, 17.41], [5.9, 9.32, 11.014], [3.949, 10.359, 9.937], [7.843, 6.37, 13.323], [5.664, 2.043, 7.641], [4.088, 3.887, 6.7], [4.992, 8.235, 8.7], [3.174, 1.224, 10.347], [6.736, 4.058, 6.28], [1.374, 6.77, 11.053], [9.41, 3.754, 6.097], [4.037, 0.933, 22.184], [1.603, 9.663, 18.967], [2.625, 6.189, 22.669], [8.46, 4.324, 19.005], [2.884, 6.119, 20.37], [9.246, 2.691, 24.149], [9.248, 9.687, 24.15], [5.52, 8.675, 18.92], [1.51, 0.94, 22.384], [6.761, 4.441, 22.384], [1.188, 9.69, 24.196], [7.348, 3.061, 17.752], [10.541, 0.939, 23.776], [10.785, 6.495, 19.88], [5.335, 0.909, 19.774], [2.626, 9.689, 22.669], [0.808, 4.332, 18.629], [9.246, 6.191, 24.151], [10.178, 0.895, 15.804], [9.977, 4.563, 20.138], [7.24, 1.574, 16.247], [2.757, 8.006, 18.365], [8.28, 6.284, 20.631], [9.14, 3.32, 16.707], [6.91, 5.86, 19.122], [4.125, 1.761, 18.604], [9.289, 7.934, 22.192], [3.996, 9.687, 24.142], [9.289, 0.935, 22.193], [1.187, 2.69, 24.197], [1.468, 6.23, 18.167], [10.632, 9.58, 20.378], [4.324, 4.644, 20.191], [6.762, 0.942, 22.384], [4.036, 4.437, 22.186], [1.508, 4.439, 22.381], [5.289, 7.939, 23.771], [7.909, 1.559, 19.109], [7.877, 9.69, 22.677], [2.624, 2.69, 22.668], [5.062, 3.096, 17.422], [6.435, 2.69, 24.197], [2.894, 5.043, 17.226], [4.95, 6.235, 18.127], [10.325, 2.599, 20.376], [5.289, 0.938, 23.769], [10.541, 4.439, 23.775], [9.594, 9.654, 16.665], [3.287, 7.534, 15.472], [1.511, 7.939, 22.383], [6.762, 7.941, 22.386], [4.079, 7.797, 20.039], [5.289, 4.439, 23.77], [6.436, 6.189, 24.198], [6.808, 4.993, 17.161], [6.712, 10.293, 18.969], [7.351, 4.056, 14.813], [7.876, 2.691, 22.676], [3.994, 2.688, 24.139], [3.996, 6.191, 24.141], [1.189, 6.188, 24.196], [10.541, 7.939, 23.775], [10.645, 8.458, 18.014], [9.373, 7.907, 19.843], [4.038, 7.935, 22.184], [3.269, 2.965, 20.002], [8.291, 7.102, 18.209], [9.286, 4.438, 22.193], [7.876, 6.19, 22.678], [6.436, 9.692, 24.197], [9.549, 0.847, 20.079], [6.657, 7.378, 15.517], [0.503, 6.11, 16.468], [4.607, 4.858, 15.246], [5.642, 3.745, 14.332], [4.023, 2.55, 10.811], [2.298, 5.648, 14.981], [8.44, 5.975, 15.875], [2.891, 9.461, 20.508], [5.515, 6.356, 20.584], [9.348, 1.896, 11.752], [7.517, 8.764, 13.745], [9.68, 5.553, 11.689], [8.244, 0.222, 13.889], [8.021, 9.646, 20.403], [0.782, 2.483, 17.134], [4.759, 4.818, 16.991], [2.445, 0.802, 18.121], [5.148, 4.064, 12.677], [6.068, 3.97, 19.531], [5.852, 9.908, 14.97], [10.455, 0.552, 18.293], [2.606, 3.577, 13.041], [8.843, 2.264, 14.471], [4.936, 8.297, 16.586]]}, "run_times": ["melt and quench of 2 cells with the learned potential PET-MAD, 64 runs (167 atoms): 3,600 to 5,682 s each on 4 vCPUs (AMD EPYC).", "r²SCAN relaxation, 127 runs (167 atoms): 162 to 1,112 s each on 16 vCPUs (AMD EPYC, Intel Xeon).", "HSE06 single point, 4 runs (167 atoms): 688 to 862 s each on 16 vCPUs (AMD EPYC, Intel Xeon)."]}